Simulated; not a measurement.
{"material": "PbHf₀.₅Ti₀.₅O₃/BaZr₀.₅Ti₀.₅O₃ on BaZr₀.₅Ti₀.₅O₃(001)", "family": "junctions of perovskite oxides", "design": {"substrate": "BaZr0.5Ti0.5O3", "face": "001", "first": "PbHf0.5Ti0.5O3", "second": "BaZr0.5Ti0.5O3"}, "junction": "PbHf₀.₅Ti₀.₅O₃/BaZr₀.₅Ti₀.₅O₃ on BaZr₀.₅Ti₀.₅O₃(001)", "structure": "perovskite", "substrate": "BaZr₀.₅Ti₀.₅O₃", "face": "(001)", "method": {"program": "dft", "version": "0.2.0 for most permittivities and relaxations of superlattices", "settings": "PAW at 520 eV. Each layer is relaxed in r²SCAN as a strained bulk crystal. Its band edges are those of a dielectric-dependent hybrid, which is PBE0 with its share of exact exchange set once to the inverse of the layer's electronic permittivity in r²SCAN. r²SCAN adds the shifts from a finer k-mesh and from spin–orbit coupling. The potentials at the atoms of an r²SCAN superlattice line up the two layers, whose middles are held while the interfaces relax, and the barriers are the mean of its two interfaces'."}, "check_against_measurements": {"summary": "The barrier for holes was compared with five measured junctions (Schafranek et al., 2011; Treske et al., 2015; Baniecki et al., 2017; Kim et al., 2019; Hoffmann et al., 2026), which are too few for a verdict. Two of the five are photoemission values that their authors think 0.3 and 0.4 eV too small, and two more junctions were left out since laboratories disagree. Its mean error was 0.58 eV in a value, more than the measured values' mean size of 0.34 eV, and 0.43 eV in a change between two junctions, which beats predicting no change (0.73 eV) only through one of the five. Two barriers calculated as 1.1 eV were measured as 0.16 and 0.30 eV, and one calculated as −0.54 eV as 0.15 eV. HSE06, which hadn't been chosen beforehand, did better on the same five, with 0.37 eV in a value and 0.16 eV in a change. The barrier for electrons did worse than predicting no change, with a mean error of 1.2 eV on six junctions, whose values were derived from valence offsets and gaps, or from tunnelling fits that their authors call underestimates (Kim et al., 2017 and 2019; Cho et al., 2021). Alloys and the gaps are unchecked.", "properties": {"barrier for holes": {"bar": "missed, with too few cases, an error in a change of 0.43 eV, against a bar of 0.35 and 0.73 for predicting no change, and an error in a value of 0.58 eV, against a bar of 0.17", "least_change_taken_as_resolved": "0.75 eV"}}, "failed": {"barrier for electrons": "an error in a change of 0.83 eV, against a bar of 0.13 and 0.27 for predicting no change"}}, "warnings": "An alloy is one small ordered cell, the interfaces are undoped, and the atoms don't vibrate. Whether a layer could be grown, or would relax its strain, separate or take another structure, is untested. Each bulk layer keeps a centre of inversion, so a ferroelectric is calculated unpolarised. The superlattice's free planes can polarise. In five junctions with a titanate, barring their moves in the plane changed the r²SCAN line-up by up to 0.05 eV. Relaxed in the DFT code's r²SCAN, eleven alloys' lattice constants lay from 0.1% below to 0.8% above the interpolated ones, so an alloy's strains can be out by that much. Two B cations in equal amounts are in rock-salt order, whose gap may be far from a random alloy's. The layers share an AO plane at one interface and a BO₂ plane at the other, and the barriers are the mean of the two. Those planes leave no charge even where the cations' valences differ, so any electron gas is left out.", "definitions": "The barrier for electrons is the second layer's conduction edge less the first's, and that for holes is the first's valence edge less the second's. Of the four methods, the last is the result, and the only one that the check against measurements speaks of. The substrate only sets the lattice in the plane. Strain is positive under tension, against a lattice that in an alloy is interpolated linearly between calculated ones.", "barriers_from_the_first_layer_into_the_second_eV": {"r²SCAN": {"electrons": -0.174, "holes": 0.534}, "HSE06": {"electrons": -0.23, "holes": 0.825}, "dielectric-dependent hybrid": {"electrons": -0.133, "holes": 0.967}, "that hybrid with spin–orbit coupling": {"electrons": -0.041, "holes": 0.949}}, "calculated_alignment": "between straddling and staggered, as one barrier is under 0.1 eV", "layers": [{"material": "PbHf₀.₅Ti₀.₅O₃", "is_an_ordered_model_of_an_alloy": true, "strains_along_the_cell_vectors_in_the_plane_percent": [1.92, 1.92], "principal_strains_in_the_plane_percent": [1.92, 1.92], "strain_along_the_growth_percent": -1.65, "mean_bonds_A": {"Hf–O": 2.097, "Ti–O": 1.99}, "mean_B_O_B_angles_degrees": {"in the plane": 166.2, "across the plane": 162.8}, "electronic_permittivity_r2scan": 6.57, "share_of_exact_exchange": 0.152, "orbitals_of_the_edges_r2scan": {"valence": {"O 2p": 0.764, "Pb 6s": 0.232}, "conduction": {"O 2p": 0.015, "Hf 5d": 0.157, "Ti 3d": 0.803, "Pb 6p": 0.024}}, "gap_eV": {"r²SCAN": 2.439, "HSE06": 3.263, "dielectric-dependent hybrid": 3.265, "that hybrid with spin–orbit coupling": 3.175}, "structure_before_relaxing_A": {"symbols": ["O", "O", "O", "O", "O", "O", "O", "O", "O", "O", "O", "O", "Hf", "Ti", "Ti", "Hf", "Pb", "Pb", "Pb", "Pb"], "cell": [[5.798, 0.0, 0.0], [0.0, 5.798, 0.0], [0.0, 0.0, 7.954899]], "positions": [[1.30455, 1.59445, -0.198859], [4.20355, 1.30455, 0.198859], [1.59445, 4.49345, -0.198859], [4.49345, 4.20355, 0.198859], [0.289919, 0.0, 1.988725], [2.609081, 2.899, 1.988725], [1.30455, 1.59445, 4.176309], [4.20355, 1.30455, 3.77859], [1.59445, 4.49345, 4.176309], [4.49345, 4.20355, 3.77859], [-0.289919, 0.0, 5.966174], [3.188919, 2.899, 5.966174], [0.0, 0.0, 0.0], [2.899, 2.899, 0.0], [0.0, 0.0, 3.977449], [2.899, 2.899, 3.977449], [2.899, 0.0, 1.988725], [0.0, 2.899, 1.988725], [2.899, 0.0, 5.966174], [0.0, 2.899, 5.966174]]}, "structure_after_relaxing_A": {"symbols": ["O", "O", "O", "O", "O", "O", "O", "O", "O", "O", "O", "O", "Hf", "Ti", "Ti", "Hf", "Pb", "Pb", "Pb", "Pb"], "cell": [[5.798, 0.0, 0.0], [0.0, 5.798, 0.0], [-0.053187, 0.0, 7.912858]], "positions": [[1.431966, 1.482898, 7.664782], [4.306613, 1.476701, 0.247896], [1.4382, 4.321299, 7.664963], [4.312847, 4.315102, 0.248076], [0.285153, 0.00015, 2.04448], [2.587254, 2.89915, 1.911949], [1.38102, 1.422299, 4.204325], [4.357559, 1.416102, 3.708353], [1.387254, 4.381898, 4.204505], [4.363794, 4.375701, 3.708533], [5.45966, -0.00015, 5.868378], [3.15756, 2.89885, 6.00091], [-0.0, 0.0, -0.0], [2.899, 2.899, -0.0], [-0.026593, 0.0, 3.956429], [2.872407, 2.899, 3.956429], [2.97064, -0.000194, 1.971727], [-0.098233, 2.898806, 1.984703], [2.774174, 0.000194, 5.941132], [0.045046, 2.899194, 5.928156]]}}, {"material": "BaZr₀.₅Ti₀.₅O₃", "is_an_ordered_model_of_an_alloy": true, "strains_along_the_cell_vectors_in_the_plane_percent": [0.0, 0.0], "principal_strains_in_the_plane_percent": [0.0, 0.0], "strain_along_the_growth_percent": -0.17, "mean_bonds_A": {"Zr–O": 2.109, "Ti–O": 1.989}, "mean_B_O_B_angles_degrees": {"in the plane": 179.9, "across the plane": 179.9}, "electronic_permittivity_r2scan": 5.13, "share_of_exact_exchange": 0.195, "orbitals_of_the_edges_r2scan": {"valence": {"O 2p": 1.0}, "conduction": {"O 2p": 0.012, "Zr 4d": 0.314, "Ti 3d": 0.672}}, "gap_eV": {"r²SCAN": 2.8, "HSE06": 3.858, "dielectric-dependent hybrid": 4.099, "that hybrid with spin–orbit coupling": 4.082}, "structure_before_relaxing_A": {"symbols": ["O", "O", "O", "O", "O", "O", "O", "O", "O", "O", "O", "O", "Zr", "Ti", "Ti", "Zr", "Ba", "Ba", "Ba", "Ba"], "cell": [[5.798, 0.0, 0.0], [0.0, 5.798, 0.0], [0.0, 0.0, 8.199]], "positions": [[1.30455, 1.59445, -0.20499], [4.20355, 1.30455, 0.20499], [1.59445, 4.49345, -0.20499], [4.49345, 4.20355, 0.20499], [0.289878, 0.0, 2.04975], [2.609122, 2.899, 2.04975], [1.30455, 1.59445, 4.30449], [4.20355, 1.30455, 3.89451], [1.59445, 4.49345, 4.30449], [4.49345, 4.20355, 3.89451], [-0.289878, 0.0, 6.14925], [3.188878, 2.899, 6.14925], [0.0, 0.0, 0.0], [2.899, 2.899, 0.0], [0.0, 0.0, 4.0995], [2.899, 2.899, 4.0995], [2.899, 0.0, 2.04975], [0.0, 2.899, 2.04975], [2.899, 0.0, 6.14925], [0.0, 2.899, 6.14925]]}, "structure_after_relaxing_A": {"symbols": ["O", "O", "O", "O", "O", "O", "O", "O", "O", "O", "O", "O", "Zr", "Ti", "Ti", "Zr", "Ba", "Ba", "Ba", "Ba"], "cell": [[5.798, 0.0, 0.0], [0.0, 5.798, 0.0], [-0.000158, 0.0, 8.184706]], "positions": [[1.491597, 1.491602, 8.183779], [4.306365, 1.491722, 0.000891], [1.491477, 4.306278, 8.183814], [4.306245, 4.306398, 0.000927], [0.001207, -0.000102, 2.10671], [2.897714, 2.898898, 1.985643], [1.407286, 1.407278, 4.093244], [4.390676, 1.407398, 4.091426], [1.407166, 4.390602, 4.09328], [4.390556, 4.390722, 4.091461], [5.796635, 0.000102, 6.077996], [2.900128, 2.899102, 6.199063], [-0.0, -0.0, 0.0], [2.899, 2.899, 0.0], [-7.9e-05, -0.0, 4.092353], [2.898921, 2.899, 4.092353], [2.898917, -0.0, 2.046177], [4e-06, 2.899, 2.046175], [2.898925, 0.0, 6.138528], [-0.000162, 2.899, 6.13853]]}}], "superlattice": {"thicknesses_A": {"BaZr₀.₅Ti₀.₅O₃": 22.5, "PbHf₀.₅Ti₀.₅O₃": 25.7}, "atoms_held": [1, 3, 6, 8, 11, 14, 17, 20, 23, 26, 29, 31, 34, 36, 39, 42, 45, 48, 51, 53, 56, 59, 63, 66, 70, 73, 76, 79, 82, 85, 89, 92, 95, 98, 102, 105, 108, 111, 115, 118], "structure_before_relaxing_A": {"symbols": ["O", "O", "O", "O", "O", "O", "O", "O", "O", "O", "O", "O", "O", "O", "O", "O", "O", "O", "O", "O", "O", "O", "O", "O", "O", "O", "O", "O", "O", "O", "O", "O", "O", "Zr", "Zr", "Zr", "Ti", "Ti", "Ti", "Ti", "Ti", "Zr", "Zr", "Zr", "Ba", "Ba", "Ba", "Ba", "Ba", "Ba", "Ba", "Ba", "Ba", "Ba", "Ba", "O", "O", "O", "O", "O", "O", "O", "O", "O", "O", "O", "O", "O", "O", "O", "O", "O", "O", "O", "O", "O", "O", "O", "O", "O", "O", "O", "O", "O", "O", "O", "O", "O", "O", "O", "O", "O", "O", "O", "Hf", "Hf", "Hf", "Ti", "Ti", "Ti", "Ti", "Ti", "Ti", "Ti", "Hf", "Hf", "Hf", "Pb", "Pb", "Pb", "Pb", "Pb", "Pb", "Pb", "Pb", "Pb", "Pb", "Pb", "Pb", "Pb"], "cell": [[5.798, 0.0, 0.0], [0.0, 5.798, 0.0], [-0.173292, 0.0, 48.22473]], "positions": [[1.318463, 1.491602, 48.223803], [1.491597, 1.491602, 8.183779], [1.491439, 1.491602, 16.368485], [4.306207, 1.491722, 8.185597], [4.306049, 1.491722, 16.370303], [1.318343, 4.306278, 48.223838], [1.491477, 4.306278, 8.183814], [1.491319, 4.306278, 16.36852], [4.306087, 4.306398, 8.185633], [4.305929, 4.306398, 16.370339], [0.001207, 5.797898, 2.10671], [0.001049, 5.797898, 10.291416], [0.000891, 5.797898, 18.476122], [2.897714, 2.898898, 1.985643], [2.897556, 2.898898, 10.170349], [2.897398, 2.898898, 18.355055], [1.407286, 1.407278, 4.093244], [1.407128, 1.407278, 12.27795], [1.40697, 1.407278, 20.462656], [4.390676, 1.407398, 4.091426], [4.390518, 1.407398, 12.276132], [4.39036, 1.407398, 20.460838], [1.407166, 4.390602, 4.09328], [1.407008, 4.390602, 12.277986], [1.40685, 4.390602, 20.462692], [4.390556, 4.390722, 4.091461], [4.390398, 4.390722, 12.276167], [4.39024, 4.390722, 20.460873], [-0.001365, 0.000102, 6.077996], [-0.001523, 0.000102, 14.262702], [2.900128, 2.899102, 6.199063], [2.89997, 2.899102, 14.383769], [2.899812, 2.899102, 22.568475], [-0.0, -0.0, 0.0], [-0.000158, -0.0, 8.184706], [-0.000316, -0.0, 16.369412], [2.898842, 2.899, 8.184706], [2.898684, 2.899, 16.369412], [-7.9e-05, -0.0, 4.092353], [-0.000237, -0.0, 12.277059], [-0.000395, -0.0, 20.461765], [2.898921, 2.899, 4.092353], [2.898763, 2.899, 12.277059], [2.898605, 2.899, 20.461765], [2.898917, -0.0, 2.046177], [2.898759, -0.0, 10.230883], [2.898601, -0.0, 18.415589], [4e-06, 2.899, 2.046175], [-0.000154, 2.899, 10.230881], [-0.000312, 2.899, 18.415587], [2.898925, -0.0, 6.138528], [2.898767, -0.0, 14.323234], [-0.000162, 2.899, 6.13853], [-0.00032, 2.899, 14.323236], [-0.000478, 2.899, 22.507942], [1.471422, 1.482898, 24.23808], [1.418235, 1.482898, 32.150938], [1.365048, 1.482898, 40.063796], [4.292882, 1.476701, 24.734052], [4.239695, 1.476701, 32.64691], [4.186508, 1.476701, 40.559768], [4.306613, 1.476701, 0.247896], [1.477656, 4.321299, 24.238261], [1.424469, 4.321299, 32.151119], [1.371282, 4.321299, 40.063977], [4.299116, 4.315102, 24.734232], [4.245929, 4.315102, 32.64709], [4.192742, 4.315102, 40.559948], [4.312847, 4.315102, 0.248076], [0.271422, 0.00015, 26.530636], [0.218235, 0.00015, 34.443494], [0.165048, 0.00015, 42.356352], [2.573523, 2.89915, 26.398105], [2.520336, 2.89915, 34.310963], [2.467149, 2.89915, 42.223821], [1.367289, 1.422299, 28.690481], [1.314102, 1.422299, 36.603339], [1.260915, 1.422299, 44.516197], [4.343828, 1.416102, 28.194509], [4.290641, 1.416102, 36.107367], [4.237454, 1.416102, 44.020225], [1.373523, 4.381898, 28.690661], [1.320336, 4.381898, 36.603519], [1.267149, 4.381898, 44.516377], [4.350063, 4.375701, 28.194689], [4.296876, 4.375701, 36.107547], [4.243689, 4.375701, 44.020405], [5.499116, 5.79785, 22.441676], [5.445929, 5.79785, 30.354534], [5.392742, 5.79785, 38.267392], [5.339555, 5.79785, 46.18025], [3.143829, 2.89885, 30.487066], [3.090642, 2.89885, 38.399924], [3.037455, 2.89885, 46.312782], [-0.013731, -0.0, 24.486156], [-0.066918, -0.0, 32.399014], [-0.120105, -0.0, 40.311872], [2.885269, 2.899, 24.486156], [2.832082, 2.899, 32.399014], [2.778895, 2.899, 40.311872], [2.899, 2.899, -0.0], [-0.040324, -0.0, 28.442585], [-0.093511, -0.0, 36.355443], [-0.146698, -0.0, 44.268301], [2.858676, 2.899, 28.442585], [2.805489, 2.899, 36.355443], [2.752302, 2.899, 44.268301], [2.956909, 5.797806, 26.457883], [2.903722, 5.797806, 34.370741], [2.850535, 5.797806, 42.283599], [5.686036, 2.898806, 26.470859], [5.632849, 2.898806, 34.383717], [5.579662, 2.898806, 42.296575], [2.81363, 0.000194, 22.51443], [2.760443, 0.000194, 30.427288], [2.707256, 0.000194, 38.340146], [2.654069, 0.000194, 46.253004], [0.031315, 2.899194, 30.414312], [-0.021872, 2.899194, 38.32717], [-0.075059, 2.899194, 46.240028]]}, "structure_after_relaxing_A": {"symbols": ["O", "O", "O", "O", "O", "O", "O", "O", "O", "O", "O", "O", "O", "O", "O", "O", "O", "O", "O", "O", "O", "O", "O", "O", "O", "O", "O", "O", "O", "O", "O", "O", "O", "Zr", "Zr", "Zr", "Ti", "Ti", "Ti", "Ti", "Ti", "Zr", "Zr", "Zr", "Ba", "Ba", "Ba", "Ba", "Ba", "Ba", "Ba", "Ba", "Ba", "Ba", "Ba", "O", "O", "O", "O", "O", "O", "O", "O", "O", "O", "O", "O", "O", "O", "O", "O", "O", "O", "O", "O", "O", "O", "O", "O", "O", "O", "O", "O", "O", "O", "O", "O", "O", "O", "O", "O", "O", "O", "O", "Hf", "Hf", "Hf", "Ti", "Ti", "Ti", "Ti", "Ti", "Ti", "Ti", "Hf", "Hf", "Hf", "Pb", "Pb", "Pb", "Pb", "Pb", "Pb", "Pb", "Pb", "Pb", "Pb", "Pb", "Pb", "Pb"], "cell": [[5.798, 0.0, 0.0], [0.0, 5.798, 0.0], [-0.173292, 0.0, 48.22473]], "positions": [[1.297735, 1.510496, 48.282146], [1.491597, 1.491602, 8.183779], [1.496136, 1.491639, 16.357667], [4.306207, 1.491722, 8.185597], [4.311914, 1.493058, 16.364758], [1.244211, 4.279864, 48.267776], [1.491477, 4.306278, 8.183814], [1.493082, 4.30579, 16.355559], [4.306087, 4.306398, 8.185633], [4.309657, 4.309408, 16.357586], [0.000271, 5.797412, 2.141385], [0.001049, 5.797898, 10.291416], [0.023418, 5.792078, 18.457448], [2.89491, 2.911895, 2.02224], [2.897556, 2.898898, 10.170349], [2.9023, 2.908378, 18.334042], [1.408314, 1.411466, 4.115708], [1.407128, 1.407278, 12.27795], [1.420473, 1.433273, 20.417873], [4.390221, 1.409061, 4.115202], [4.390518, 1.407398, 12.276132], [4.427088, 1.418808, 20.407627], [1.412267, 4.395694, 4.119838], [1.407008, 4.390602, 12.277986], [1.465218, 4.416199, 20.463133], [4.393952, 4.390187, 4.118887], [4.390398, 4.390722, 12.276167], [4.442806, 4.385019, 20.399243], [0.001797, 0.003024, 6.09152], [-0.001523, 0.000102, 14.262702], [2.900011, 2.899213, 6.21468], [2.89997, 2.899102, 14.383769], [2.923473, 3.01125, 22.514107], [0.088739, 0.021631, 0.039407], [-0.000158, 0.0, 8.184706], [-0.009235, -0.003229, 16.354546], [2.898842, 2.899, 8.184706], [2.890144, 2.895073, 16.357929], [0.022885, 0.003839, 4.11183], [-0.000237, 0.0, 12.277059], [-0.088417, -0.008276, 20.417728], [2.920997, 2.901001, 4.118886], [2.898763, 2.899, 12.277059], [2.861975, 2.855905, 20.432303], [2.932939, -0.004983, 2.074321], [2.898759, 0.0, 10.230883], [2.871802, -0.015462, 18.404041], [0.03987, 2.911813, 2.082343], [-0.000154, 2.899, 10.230881], [-0.008065, 2.895939, 18.3844], [2.906821, 0.001343, 6.150718], [2.898767, 0.0, 14.323234], [0.00849, 2.900598, 6.15156], [-0.00032, 2.899, 14.323236], [-0.067407, 2.894258, 22.448972], [1.466765, 1.542116, 24.405037], [1.418235, 1.482898, 32.150938], [1.34874, 1.463959, 40.092096], [4.303726, 1.52244, 24.49527], [4.239695, 1.476701, 32.64691], [4.16646, 1.486067, 40.489726], [4.292122, 1.505985, 0.086399], [1.574634, 4.427459, 24.403312], [1.424469, 4.321299, 32.151119], [1.255314, 4.257295, 40.125856], [4.401946, 4.280541, 24.526396], [4.245929, 4.315102, 32.64709], [4.099994, 4.354455, 40.461339], [4.243275, 4.347051, 0.060473], [0.204677, -0.050712, 26.504155], [0.218235, 0.00015, 34.443494], [-0.149645, -0.129178, 42.350955], [2.899293, 3.001692, 26.397299], [2.520336, 2.89915, 34.310963], [2.500973, 2.924124, 42.239183], [1.386767, 1.401643, 28.61669], [1.314102, 1.422299, 36.603339], [1.256793, 1.357801, 44.352794], [4.371574, 1.388985, 28.299476], [4.290641, 1.416102, 36.107367], [4.22273, 1.368486, 44.191992], [1.506249, 4.419869, 28.565076], [1.320336, 4.381898, 36.603519], [1.121188, 4.259046, 44.335579], [4.473859, 4.28693, 28.308535], [4.296876, 4.375701, 36.107547], [4.072689, 4.431774, 44.236003], [5.901794, 5.799154, 22.400965], [5.597594, 5.703342, 30.348534], [5.392742, 5.79785, 38.267392], [5.465961, 5.720896, 46.202978], [3.173917, 2.916449, 30.483009], [3.090642, 2.89885, 38.399924], [2.63575, 2.965595, 46.322765], [-0.125608, 0.017159, 24.471941], [-0.066918, 0.0, 32.399014], [-0.072774, 0.028289, 40.279946], [2.796009, 2.817874, 24.448363], [2.832082, 2.899, 32.399014], [2.903148, 2.883703, 40.301182], [3.014988, 2.87205, 0.064277], [-0.172811, 0.024387, 28.435707], [-0.093511, 0.0, 36.355443], [-0.00314, 0.021079, 44.282278], [2.786068, 2.841227, 28.46478], [2.805489, 2.899, 36.355443], [2.855556, 2.822062, 44.266079], [2.589538, 5.568638, 26.439357], [2.903722, 5.797806, 34.370741], [3.103506, 5.735744, 42.327035], [5.435084, 2.97805, 26.429903], [5.632849, 2.898806, 34.383717], [5.928374, 3.07674, 42.285743], [2.582266, -0.197993, 22.452706], [2.595059, -0.021141, 30.407489], [2.707256, 0.000194, 38.340146], [3.061491, -0.189295, 46.2098], [-0.132368, 3.014596, 30.372211], [-0.021872, 2.899194, 38.32717], [0.20621, 2.980938, 46.322169]]}}, "run_times": ["r²SCAN relaxation of a strained layer in the DFT code, 4 runs (20 atoms): 38 to 83 s each on 16 vCPUs (AMD EPYC, Intel Xeon).", "r²SCAN bands and permittivity of a strained layer in the DFT code, 2 runs (20 atoms): 79 to 173 s each on 16 vCPUs (AMD EPYC, Intel Xeon).", "r²SCAN, HSE06, dielectric-dependent hybrid and spin–orbit levels of a strained layer in the DFT code, 2 runs (20 atoms): 220 to 245 s each on 16 vCPUs (Intel Xeon).", "r²SCAN relaxation of the superlattice (120 atoms): 1,401 s on 16 vCPUs (Intel Xeon)."]}